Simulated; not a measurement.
{"formula": "CsMgAs", "space_group": "P4/nmm", "property": "spin–orbit splittings at the band edges", "method": {"name": "r²SCAN with spin–orbit coupling", "program": "dft", "known_error": "In our tests on 11 semiconductors with no atom heavier than tellurium, r²SCAN's split-off energies were typically 5% under the measured ones (in Carrier and Wei, arXiv:cond-mat/0403409), while its gaps are usually too narrow, and its spin splittings have had only one test against measurement (Sakano et al., arXiv:1205.3005)."}, "notes": ["The bands, and so the gap, were made self-consistent with spin–orbit coupling, with no atom moved.", "The crystal has an inversion, which with time reversal keeps every level twofold, so no band's spins are split.", "The remaining notes are on the crystal's structure and ground state.", "The gap in r²SCAN+rVV10 is typically 20 to 30% too narrow, by our tests."], "caution": "The crystal's structure or ground state is in some doubt; see the notes after the results.", "structure": {"origin_choice": 2, "cell": {"a": 4.615, "c": 8.511}, "sites": [["Cs", "2c", 0.25, 0.25, 0.3605], ["Mg", "2a", 0.75, 0.25, 0], ["As", "2c", 0.25, 0.25, 0.8309]], "relaxed_in": "r²SCAN+rVV10", "starting_structure": "a calculated one, made by putting other elements into a structure from the Materials Project or the Crystallography Open Database and relaxing it with the learned potential PET-OMat"}, "values": {"r²SCAN_gap_without_the_coupling_eV": 1.51, "r²SCAN_gap_with_the_coupling_eV": 1.41, "valence_top_at": "Z", "conduction_bottom_at": "Γ", "valence_spin_splitting_meV": 0, "valence_spin_splitting_coefficient_α_eV_Å": 0, "conduction_spin_splitting_meV": 0, "conduction_spin_splitting_coefficient_α_eV_Å": 0}, "ground_state": {"method": "r²SCAN+rVV10", "program": "dft", "energy_above_hull_meV_per_atom": 0, "magnetic_order": "none"}, "notes_on_the_results": {"notes": ["Without the coupling, neither edge is a threefold level that lies clear of the other bands, so no split-off energy is given.", "The remaining notes are on the crystal's structure and ground state.", "The crystal's strongest bonds, judged by their lengths, formed layers before its relaxation, and now form a three-dimensional network."]}, "run_times": {"this_property": ["r²SCAN single point, 2 runs (6 atoms): 7 s (75 k-points) and 10 s (192 k-points) on 4 vCPUs (Intel Xeon).", "r²SCAN single point with band energies, 2 runs (6 atoms, 75 k-points): 6 s (bands at 12 k-points) and 10 s (bands at 59 k-points) on 4 vCPUs (Intel Xeon).", "r²SCAN+SOC single point with band energies (6 atoms, 75 k-points, with a search for the band edges over many further k-points): 8 s on 16 vCPUs (Intel Xeon).", "Together these used 4.3 vCPU-minutes."]}}